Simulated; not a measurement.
{"material": "amorphous Ge₃₂Sb₁₅Te₅₃", "nominal_atomic_percent": {"Ge": 32.0, "Sb": 15.0, "Te": 53.0}, "how_its_cells_were_made": "A learned potential (a NEP) cooled 6 melts of about 100 atoms (starting temperature 1200 K) at 0.7 to 2.1 K/ps, under 0.3 GPa, and another, PET-MAD, annealed them. VASP, in r²SCAN+rVV10 without spin, then relaxed each glass's atoms and volume at 0 K. The melts were cooled under a load, which was chosen to bring six trial glasses near their measured densities. So fast a quench leaves more disorder than a real glass has, and the composition may really crystallise or unmix.", "cell": "Number 3 of 6. One cell's values scatter about the glass's.", "atoms_in_the_cell": {"Ge": 32, "Sb": 14, "Te": 52}, "structure": {"method": "A learned potential's quench, last relaxed in r²SCAN+rVV10 by our DFT code.", "cubic_cell_side_angstrom": 14.67, "positions_angstrom": {"Ge": [[9.65, 10.93, 6.48], [9.83, 1.78, 10.83], [4.77, 12.07, 12.47], [5.4, 3.66, 13.35], [0.13, 11.35, 13.55], [9.35, 7.82, 10.14], [5.15, 0.27, 3.31], [8.54, 13.01, 10.15], [7.67, 5.56, 1.76], [0.33, 3.74, 12.63], [11.27, 14.46, 7.34], [12.49, 8.86, 11.99], [3.25, 6.23, 9.94], [2.68, 13.49, 1.4], [2.67, 11.68, 5.03], [9.52, 4.6, 3.18], [12.07, 5.12, 10.84], [1.35, 6.76, 4.77], [8.73, 12.08, 14.08], [3.98, 6.12, 2.33], [13.19, 12.17, 5.11], [0.46, 9.57, 1.92], [7.04, 11.26, 9.13], [2.96, 3.78, 9.52], [5.82, 7.07, 0.84], [8.59, 5.04, 14.04], [8.04, 9.58, 13.71], [8.38, 6.18, 6.6], [3.0, 0.92, 11.87], [5.53, 7.29, 9.2], [11.13, 2.83, 7.4], [1.9, 5.03, 1.41]], "Sb": [[12.84, 13.57, 0.8], [12.42, 3.94, 0.73], [8.01, 10.02, 2.91], [2.39, 9.63, 9.31], [11.19, 12.69, 10.76], [0.93, 13.64, 8.32], [3.04, 6.14, 6.72], [11.9, 6.55, 6.04], [0.19, 6.46, 12.35], [6.77, 0.88, 1.24], [5.81, 12.0, 6.87], [4.94, 5.0, 4.87], [11.89, 1.53, 3.91], [5.03, 14.65, 7.7]], "Te": [[8.18, 0.65, 8.98], [6.24, 5.01, 7.76], [9.58, 8.6, 1.05], [14.53, 6.47, 0.53], [2.59, 3.21, 7.03], [4.28, 8.83, 7.29], [12.25, 0.57, 9.72], [9.04, 3.69, 5.58], [4.71, 12.36, 3.25], [13.98, 8.3, 5.24], [0.64, 10.96, 7.47], [8.19, 12.74, 1.86], [11.98, 7.63, 9.48], [0.49, 13.95, 13.76], [10.0, 9.97, 11.65], [5.72, 9.98, 10.97], [2.67, 14.26, 6.09], [10.61, 14.01, 13.59], [10.04, 2.35, 1.79], [7.15, 13.52, 12.37], [6.49, 6.32, 12.96], [2.98, 6.6, 12.57], [12.63, 2.6, 12.92], [4.61, 0.03, 14.31], [0.77, 4.42, 3.71], [2.02, 2.9, 14.51], [2.17, 10.12, 14.55], [6.89, 7.06, 4.46], [12.68, 10.67, 0.29], [11.23, 13.45, 3.66], [6.32, 1.22, 5.41], [0.59, 12.16, 3.23], [11.67, 6.02, 3.23], [8.2, 13.0, 5.8], [11.67, 11.67, 7.96], [8.25, 9.19, 7.93], [2.77, 8.38, 3.24], [0.87, 2.45, 10.4], [3.52, 13.3, 10.37], [13.33, 4.32, 6.98], [13.8, 14.64, 6.22], [10.82, 6.16, 13.15], [13.95, 1.71, 1.97], [0.88, 7.19, 9.14], [2.75, 1.18, 2.87], [10.65, 9.81, 4.39], [8.0, 2.67, 13.12], [14.22, 10.8, 11.08], [9.88, 4.16, 9.46], [4.94, 2.52, 10.68], [5.81, 3.59, 1.83], [5.67, 9.64, 0.91]]}}, "density": {"method": "The volume that VASP's r²SCAN+rVV10 gave after the learned potential's quench.", "known_error": "It was about 4% under the measured density in 32 chalcogenide glasses and films.", "g_per_cm3": 5.61}, "thermal_conductivity": {"method": "Calculated by the harmonic theory of Allen and Feldman, in r²SCAN+rVV10 without spin, by our plane-wave PAW DFT code. That relaxed the cell's atoms again at its volume, to 0.003 eV/Å, and found its force constants by perturbation theory, at 300 eV and Γ. They were interpolated to 4×4×4 wavevectors, with the long-ranged forces of the Born charges. A mode's diffusivity sums its couplings to the others by the heat flux, and we gave that sum's delta function a Gaussian's standard deviation of 0.3 meV, which is four spacings of the lower half of the modes. The modes have Bose–Einstein statistics, and the structure is frozen at every temperature. Anharmonicity, the long free paths of sound waves, any electrons' heat and a film's interfaces are left out.", "known_error": "It usually reads low, and it failed its check on changes. For about 35 chalcogenide glasses and films at room temperature, it gave a median of about 0.75 of the measured value, and 0.6 to 1.15 for eight in ten. Most bulk selenides read about 0.7, as did Ge₂Sb₂Te₅, the best-measured film, while one laboratory's films and two Te-rich glasses mostly read high. It followed the changes among bulk Ge–Ga–Se glasses, but among like tellurides it did worse than assuming none. Other temperatures are unchecked, and many such glasses soften or crystallise below 600 K.", "at_300_k_w_per_m_k": 0.16, "along_x_y_and_z_at_300_k_w_per_m_k": [0.159, 0.151, 0.17], "by_temperature_w_per_m_k": {"100 K": 0.149, "150 K": 0.156, "200 K": 0.158, "250 K": 0.16, "300 K": 0.16, "400 K": 0.161, "500 K": 0.161, "600 K": 0.162}}, "dielectric_response": {"method": "Perturbation theory in r²SCAN+rVV10 by our DFT code, on one shifted k-point, with the ions' part from the harmonic modes at Γ. One soft mode can dominate that part in a cell.", "known_error": "These weren't checked against measurements, and defect levels in a quenched cell's gap can inflate them. In 99 chalcogenide cells the electronic constant was a median 6% above that of a method in VASP, and the static one 9%. In this cell, the program warned that the k-points may be too few for this response.", "electronic_dielectric_constant": 19.0, "static_dielectric_constant": 39.7, "mean_born_charges_e": {"Ge": 2.04, "Sb": 3.07, "Te": -2.08}}, "notes_on_the_results": {"remarks": ["4 of the 6 melts showed Bragg peaks at first, and ended amorphous only when cooled again, faster."]}, "run_times": ["r²SCAN+rVV10 relaxation, perturbation theory with a field and Allen–Feldman sums in our DFT code (98 atoms): 1,004 s on 16 vCPUs (AMD EPYC)."]}